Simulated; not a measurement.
{"formula": "Mg3P2", "space_group": "Ia-3", "property": "point defect", "of": {"defect": "Cu on Mg's site"}, "method": {"name": "r²SCAN supercell at one k-point, searched from several starting structures in PBEsol, corrected for its size, and set against HSE06's band edges", "program": "VASP 6.6.1, with our DFT code for the band edges and the permittivity, and pydefect 0.10.1 for the correction", "known_error": "Twenty-four acceptors' levels were 0.26 eV from measured ones on average, and mostly too deep, and localised holes were up to 0.8 eV too deep; formation energies were 0.5 eV off for Schottky and Frenkel pairs, nearly all in halides, and a like calculation of neutral oxygen vacancies was 0.8 eV off."}, "notes": ["Aligned by the mean electrostatic potential, HSE06's valence-band top lies 0.31 eV below r²SCAN's, and its conduction-band bottom 0.03 eV below r²SCAN's, whose gap is 1.97 eV with the supercell's settings. Unless it is said below, a deep level stays put while those edges move, so its depth changes by that edge's shift.", "Where Cu has a partly filled d or f shell, its levels are less sure, since r²SCAN misplaces such a shell.", "Each charge's spin was chosen at a k-point that splits degenerate levels, and in PBEsol unless another came close there, so a higher one may be the true one. Only the nearest neighbours are listed, so longer bonds may be left out.", "The remaining notes are on the crystal's structure and ground state.", "The gap in r²SCAN is typically 20 to 30% too narrow, by our tests."], "caution": "Some of these results are doubtful; see the notes after them.", "structure": {"cell": {"a": 12.011}, "sites": [["Mg", "48e", 0.1038, 0.1362, 0.6299], ["P", "8a", 0, 0, 0], ["P", "24d", 0.2737, 0, 0.25]], "relaxed_in": "r²SCAN", "starting_structure": "a measured one from the Crystallography Open Database"}, "values": {"host_band_gap_eV": 2.24, "stable_charges": [1, 0, -1], "transition_levels": [{"charges": "+1/0", "above_valence_band_eV": null, "below_conduction_band_eV": null}, {"charges": "0/-1", "above_valence_band_eV": 0.96, "below_conduction_band_eV": 1.28, "kind": "hole localised at the defect"}], "formation_energy_with_fermi_level_at_valence_band_top_eV": {"+3": 1.32, "+2": 1.18, "+1": 1.06, "0": 1.4, "-1": 2.35}, "formation_energy_with_fermi_level_in_mid_gap_eV": 1.23, "growth_for_these_energies": {"favours_the_defect": "most", "chemical_potentials_from_elements_at_0_K_eV": {"Cu": -0.09, "Mg": -1.23}, "in_equilibrium_with": ["solid CuP₂ from the Materials Project", "solid MgCuP from the Materials Project"]}, "unpaired_electrons": {"+1": 2, "0": 1, "-1": 0}, "capture_of_a_carrier": {"charge_before": 0, "captures": "electron", "zero_phonon_line_eV": 1.28, "relaxation_energy_eV": 0.25, "mean_phonon_energy_meV": 38, "huang_rhys_factor": 6.5, "classical_barrier_to_nonradiative_capture_eV": 1.07, "emission_peak_if_radiative_eV": 1.03, "emission_width_at_300_K_eV": 0.29}}, "ground_state": {"method": "r²SCAN", "program": "our DFT code", "energy_above_hull_meV_per_atom": 0, "magnetic_order": "none"}, "notes_on_the_results": {"notes": ["Charges from +3 to −3 were calculated, in a supercell of 80 atoms whose images lie 12.0 Å apart. There, at one mean-value k-point, away from Γ, VASP relaxed 26 defect structures with PBEsol, and then, with r²SCAN, the best at each charge that the defect held. A relaxation stops, often at its first step in the second functional, once it is predicted to gain under 4 meV more in the first or 8 meV in the second, and that gain is counted. One that runs out of steps may have up to 50 meV left. The size correction (after Kumagai and Oba) uses a static permittivity of 11.0.", "The level (+1/0) isn't settled, since if the localised hole comes out too deep, it comes out too near the valence band. The crossing (+1/−1) doesn't depend on that, and lies 0.65 eV above the valence-band top. At the level (0/−1) the hole is localised on a single Cu (one with 4 P neighbours). Its energy is taken from the orbital that it empties, in the distorted cell with that orbital filled, since r²SCAN would spread it out, and moves with the valence-band top from r²SCAN to HSE06.", "At a charge of −1, it has 4 P at 2.48 to 2.56 Å, where Mg had 4 P at 2.53 to 2.63 Å. At a charge of +1, with two unpaired electrons and 53% of the atoms' spin on one Cu and two P, it has 4 P at 2.42 to 2.45 Å, where Mg had 4 P at 2.53 to 2.63 Å. At a charge of 0 the defect has the localised hole. 60% of its orbital is on one Cu, with 20% in all on two P nearby. The Cu's 4 bonds to P, of 2.48 to 2.56 Å, shorten by between 0.00 and 0.05 Å.", "At a charge of +3 it or the atoms near it can rearrange, but the best such structure that was found misses being stable by 0.26 eV where it comes nearest: it has 4 P at 2.20 to 2.56 Å, where Mg had 4 P at 2.53 to 2.63 Å, and lies 0.7 Å off the site, and one P atom has moved 1.9 Å off its site, and two P have formed a bond of 2.23 Å.", "At a charge of 0 the defect can capture an electron from the conduction-band bottom, which frees 1.28 eV. The atoms then move, by 1.3 amu^½ Å in mass-weighted distance, and give 0.25 eV to phonons, so the emission peaks at 1.03 eV. Of that relaxation, 0.10 eV is the correction for the cell's size, mostly for the ions' polarisation beyond it. The motion and its forces are only those within the cell. By the forces that set off that motion, the phonons' mean energy is 38 meV, and so the Huang–Rhys factor is 6.5. That makes the band 0.23 eV wide at half its height in the cold, and 0.29 eV at 300 K. The two states' parabolas cross 1.1 eV up, which is the classical barrier to capture without light. Any error in HSE06's gap passes into these energies. Stiff modes rule the phonons' mean energy, so the Huang–Rhys factor is a lower bound. In our tests in GaN, this method's emission peaks were 0.15 to 0.9 eV too low.", "These numbers aren't settled, and are only for information. Counted from the valence-band top, the runs put the level (+1/0) at 0.34 eV."]}, "run_times": {"this_property": ["Our DFT code, r²SCAN single point (40 atoms, 3×3×3 k-mesh): 14 s on 4 vCPUs (AMD EPYC).", "Our DFT code, HSE06 single point (40 atoms, 3×3×3 k-mesh): 93 s on 32 vCPUs (AMD EPYC).", "Our DFT code, r²SCAN single point with band energies (40 atoms, 3×3×3 k-mesh, bands at 4 k-points): 8 s on 16 vCPUs (AMD EPYC).", "Our DFT code, r²SCAN DFPT Γ-point phonons, permittivity and Born charges with their ground state (40 atoms, 3×3×3 k-mesh, further k-points of its own for the field's response): 2.4 min on 16 vCPUs (AMD EPYC).", "pydefect, finite-size charge corrections, 34 runs: 2 to 6 s each on 4 vCPUs, summing to 94 s.", "Its runs, timed or not, include those on the perfect crystal, and any on an element, but not those behind its hull of competing phases."]}}